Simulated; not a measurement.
{"title": "Selective deposition: binding and first reactions of CoCp(CO)₂ [dicarbonyl(cyclopentadienyl)cobalt] on bare Ru(0001)", "notation": "A star marks what is bound to the surface. Cp is cyclopentadienyl and CO is carbonyl.", "series": [{"series": "Selective deposition: CoCp(CO)₂ [dicarbonyl(cyclopentadienyl)cobalt] on each surface", "what_changes": "the surface"}, {"series": "Selective deposition: each precursor on bare Ru(0001)", "what_changes": "the precursor"}], "method": {"slab": "The slab was cut from the bulk crystal, with 4 atomic layers. The lowest 2 are held at the bulk's places. For this record DFT relaxed all but the 32 held atoms of the slab's 64 (Ru₆₄), in a periodic cell of 10.79 by 10.79 Å at 120° (1.01 nm²) that is 27.5 Å high.", "dft": "Plane-wave PAW DFT in our DFT code, with a cutoff of 540 eV (around which the plane waves fade out), a 3×3 mesh of k-points shifted from Γ by 0.5 and 0.5 of a step, Gaussian smearing of 0.2 eV and a dipole correction. Each gas is one molecule in a box, at the same cutoff. Structures were converged on r²SCAN+rVV10's own forces, to 0.03 eV/Å unless a doubt says otherwise, by our optimiser, in which a learned potential only chooses the next point. Each energy is then a single point with a search for lower electronic states, magnetic ones included. The values in optB88-vdW, rev-vdW-DF2 and RPBE are such single points on r²SCAN+rVV10's structures, and not those methods' own minima or saddles. RPBE has no dispersion term, so can put a state that dispersion binds, as it does a large adsorbed molecule, far too high.", "search_for_poses": "Poses of the whole molecule were proposed by the learned potential PET-MAD-S 1.6.0 and another learned potential, from 240 starts and by brief heating. DFT relaxed 6 of the lowest. The bound state is the lowest that stayed whole, of those and of the reactions' own starts, and a lower one may exist.", "search_for_reactions": "The sorts of reaction were chosen by rule, from the molecule's groups and the face's sites. Each was searched with the potential PET-MAD (PET-MAD-S 1.6, learned from r²SCAN without spin), with D3(BJ) added, from many docked starts at a few sites of each kind and from the lowest poses, by climbing from half-made bonds and by driving them. DFT followed the likeliest paths of the likeliest sorts, going by their tops and by how firmly their products are held. A product is its own path's, and a lower one may lie at another site. A saddle has a negative curvature in DFT, and was followed down on both sides. No barrier was searched for between the gas, the bound state and a path's own start. A lower path, or another reaction altogether, may exist.", "warnings": "The optimiser's points go through the program's interface for dynamics, which can warn of a trajectory's energy whenever the search jumps to an unrelated structure. A real change of electronic state at a given structure shows against its single point, and is then listed as a doubt.", "states": "All of these are r²SCAN+rVV10's, unless a key names another method. An atom's number is its place in the cell, and a bonded neighbour is any atom within about 1.3 times the sum of the covalent radii, which at a saddle can be a mere contact. Energies count from the surface before the step, with any arriving gas far away. An imaginary wavenumber is from DFT's curvature along a direction that the optimiser's model gave, so its size is a lower limit. Where a molecule has no bound empty level, its LUMO is a state of its box. A d band's centre is taken from 10 eV below the Fermi level to 5 eV above. The dipole is the whole cell's, and is positive where its positive end is on top. Positions are those of the molecule and the atoms that hold it, with the vacuum along +z."}, "known_errors": ["This method's transition states missed our check against measurements: r²SCAN+rVV10 put 18 of 19, mostly of small molecules on silicon and metals, lower against the gas than experiments do, and was off by 0.38 eV on average (76% of their mean size, or 3.7 decades in a rate at 250 °C), and rev-vdW-DF2 by 0.30 eV (59%). A second check judged r²SCAN+rVV10's mean errors by pass marks that we fixed beforehand. Its measurements are mostly of small molecules, and its desorptions mostly of weakly bound ones, near 200 K. The 55 free-energy barriers to desorption from metals were 22% off, mostly too high, which passes, but is no better than guessing one value for all (rev-vdW-DF2 was 30% off, mostly too low, and misses). Without Au and Ag r²SCAN+rVV10's error is 32%, which would miss. The 31 on bare oxides and graphite were 18% off, which passes (rev-vdW-DF2 was 29% off, and misses). The 20 prefactors of desorption were 1.5 decades off, mostly too high, which only just passes, but is no better than guessing one value for all. The 16 free-energy barriers to a first reaction on metals were 26% off, mostly too low, which misses (rev-vdW-DF2 was 26% off, mostly too low, and misses). The 14 free-energy barriers to a layer's decomposition on metals were 51% off, mostly too high, which misses, and is no better than guessing one value for all (rev-vdW-DF2 was 50% off, and misses). The worst was four times too high, in a perfect layer that left its fragments no free site, and 3 more layers gave no value. The 10 chances that a precursor reacts at a collision were 4.2 decades off, too high in 8, which misses, and is no better than guessing one value for all (rev-vdW-DF2 was 4.0 decades off, too high in 8, and misses). About half of those references are our estimates from the dose that saturates a face, whereas the calculation is for its best site. The 12 chances that H₂ or CH₄ reacts at a collision with a metal were 1.6 decades off, too high in 12, which passes (rev-vdW-DF2 was 1.0 decades off, too high in 10, and passes). The 43 full layers' densities were 27% off, which misses. On metals the outcome was right for 42 of 43 molecules that react on heating, and 18 of 27 that leave whole, which misses. Another 5 of its slowest cases hadn't ended. No rate was checked for a precursor of Mo, Ru or Hf, on a native oxide, or for any precursor on a layer.", "In r²SCAN+rVV10, 39 bound states moved by 0.02 eV on average (1% of the binding), and by 0.2 eV at most. The tops of 34 fastest reactions moved by 0.11 eV (11% of the barrier): four were lower by 0.1 to 0.5 eV, and three were higher, the worst by 0.8 and 1.2 eV. Once a slower reaction's top fell by 0.5 eV, which made it the fastest. Both searches share their potentials and their rules for sites, so they can miss the same path.", "Four cases with cobalt's spin, three of them on its oxide, were repeated in VASP as r²SCAN+rVV10 single points. Of their 14 energies, 12 agree within 0.03 eV (by 1% of their mean size, on average). The other two are 0.4 and 1.1 eV higher in VASP (32% and 24%), which kept another spin in the first, and probably another electronic state in the second. Two repeats on the metal didn't finish.", "Outside the rates, energies are electronic ones, extrapolated to no smearing, with no zero-point, thermal or entropy terms and no spin–orbit coupling. They hold for this slab and coverage, and the slab's size wasn't varied for this case.", "The face is one ideal slab, without steps, defects or impurities other than any that its description names, and it carries one such molecule in each cell.", "These are calculated steps on ideal slabs, and no forecast of whether or where a film grows, even where the methods agree. A rule that we built on such steps called 22 of 50 published cases of selective deposition rightly (44%), where always saying “no selectivity” gets 25."], "binding": {"value": {"quantity": "adsorption energy, which is negative where it binds. With its sign turned it's the barrier to desorption, if none lies in the way of adsorption", "eV": {"r²SCAN+rVV10": -3.85, "optB88-vdW": -3.14, "rev-vdW-DF2": -3.34, "RPBE": -1.3}, "agreement": "The slab's 3 methods with dispersion agree on the sign, and span 0.71 eV, or 18% of r²SCAN+rVV10's value. RPBE, without dispersion, has the same sign as r²SCAN+rVV10."}, "relaxed_poses_above_the_lowest_in_r²SCAN+rVV10_eV": "0.00 (it reacted), 0.00 (it reacted), 0.00 (it reacted), 0.26, 0.27, 0.50. These are the relaxations' own energies, before any search for a lower magnetic state.", "held_by": "6 bonds between its C and the face's Ru, 3 bonds between its Co and the face's Ru and 2 bonds between its O and the face's Ru", "shortest_distances_Å": {"its C to the face's Ru": 2.12, "its Co to the face's Ru": 2.62, "its O to the face's Ru": 2.16}, "its_most_stretched_bond": "Co–C, by 11%", "states": {"the surface alone": {"bonded_neighbours_Å": {"Ru53": "9 Ru at 2.57 to 2.70", "Ru58": "9 Ru at 2.57 to 2.70"}, "bader_charges_e": {"Ru53": -0.06, "Ru58": -0.06}, "work_function_eV": 5.15, "d_band_centres_from_the_fermi_level_eV": {"Ru53": -1.65, "Ru58": -1.65}, "dipole_e_Å": 0.02}, "the free molecule": {"bonded_neighbours_Å": {"Co65": "C76 1.71, C78 1.71, C67 2.05, C70 2.06, C69 2.09, C66 2.09, C68 2.09", "C76": "O77 1.15, Co65 1.71", "C78": "O79 1.15, Co65 1.71"}, "bader_charges_e": {"Co65": 0.68, "C76": 0.97, "C78": 0.97}, "homo_lumo_gap_eV": {"r²SCAN+rVV10": 3.02}}, "the bound molecule": {"bonded_neighbours_Å": {"Ru53": "C78 2.12, 9 Ru at 2.62 to 2.79, Co65 2.62", "Ru58": "C76 2.13, Co65 2.62, 9 Ru at 2.62 to 2.79", "Co65": "C78 1.89, C76 1.89, C70 2.07, C67 2.08, C69 2.08, C68 2.08, C66 2.08, Ru58 2.62, Ru53 2.62, Ru54 2.73", "C76": "O77 1.25, Co65 1.89, Ru58 2.13, Ru54 2.13, Ru59 2.17", "C78": "O79 1.25, Co65 1.89, Ru53 2.12, Ru54 2.14, Ru49 2.17"}, "bader_charges_e": {"Ru53": 0.07, "Ru58": 0.06, "Co65": 0.64, "C76": 0.36, "C78": 0.36, "sum over the atoms from the gas": -0.98}, "work_function_eV": 4.26, "dipole_e_Å": 0.5}}, "vibrations": {"method": "r²SCAN+rVV10, harmonic, with imaginary wavenumbers written as negative", "moving_atoms": "C7H5CoO2", "zero_point_energy_less_the_reactants_eV": -0.05, "wavenumbers_per_cm": [3246, 3234, 3222, 3220, 3168, 1453, 1435, 1409, 1391, 1373, 1365, 1277, 1134, 1077, 1063, 1025, 1012, 939, 931, 871, 865, 847, 841, 837, 596, 589, 567, 481, 427, 419, 404, 383, 346, 344, 333, 330, 325, 173, 168, 156, 137, 129, 78, 60, 39]}, "positions_Å": "Ru49 1.28 0.75 12.32; Ru53 4.07 0.73 12.36; Ru54 2.67 3.13 12.52; Ru58 5.45 3.11 12.36; Ru59 4.04 5.52 12.32; Co65 4.28 2.20 14.51; C66 5.87 1.28 15.50; C67 5.79 2.66 15.86; C68 4.52 2.89 16.47; C69 3.81 1.66 16.47; C70 4.64 0.67 15.87; H71 6.72 0.79 15.04; H72 6.55 3.41 15.67; H73 4.15 3.84 16.80; H74 2.80 1.51 16.81; H75 4.36 -0.36 15.68; C76 4.15 3.96 13.82; O77 4.17 5.05 14.42; C78 2.70 1.43 13.82; O79 1.76 0.86 14.42"}, "reactions": [{"sort": "scission of its Co–CO bond", "equation": "CoCp(CO)₂ → Co(C₅H₅)(CO)* + CO*", "reacting_bonds": {"where_the_path's_search_began": "with the molecule's Co brought to a Ru atom bonded to nine Ru, and its C to a Ru atom bonded to nine Ru", "bonds_to_break": ["Co65–C76"], "pairs_that_the_search_drew_together": ["Co65–Ru55", "C76–Ru51"]}, "outcome": "No barrier was found along this path. DFT followed it downhill to the reacted state. It starts 0.69 eV below the reactants apart, with the gas's nearest atom 3.5 Å from one of the surface's.", "values": [{"quantity": "reaction energy with all the products on the surface, from the reactants apart", "eV": {"r²SCAN+rVV10": -4.2, "optB88-vdW": -3.6, "rev-vdW-DF2": -3.73, "RPBE": -1.83}, "agreement": "The slab's 3 methods with dispersion agree on the sign, and span 0.60 eV, or 14% of r²SCAN+rVV10's value. RPBE, without dispersion, has the same sign as r²SCAN+rVV10."}], "states": [{"state": "the path's start", "is": "no minimum, but the point from which DFT's free relaxation began, as the potential's search placed it", "energy_eV": -0.69, "lengths_Å": {"Co65–C76": 1.72, "Co65–Ru55": 4.26, "C76–Ru51": 3.77}}, {"state": "the path's end", "is": "a minimum", "energy_eV": -4.2, "lengths_Å": {"Co65–C76": 3.48, "Co65–Ru55": 2.65, "C76–Ru51": 2.09}, "bonded_neighbours_Å": {"Ru51": "C76 2.09, 9 Ru at 2.61 to 2.79", "Ru55": "C76 2.04, C78 2.18, 9 Ru at 2.65 to 2.81, Co65 2.65", "Co65": "C78 1.82, C66 2.05, C70 2.05, C67 2.06, C69 2.06, C68 2.08, Ru54 2.45, Ru59 2.59, Ru55 2.65", "C76": "O77 1.19, Ru55 2.04, Ru51 2.09, Ru56 2.21"}, "bader_charges_e": {"Ru51": 0.07, "Ru55": 0.19, "Co65": 0.54, "C76": 0.62, "sum over the atoms from the gas": -0.82}, "work_function_eV": 4.65, "dipole_e_Å": 0.29, "other_bonds_since_the_reactants": "Ru54–Co65, Ru55–C76, Ru55–C78, Ru56–C76, Ru59–Co65, Ru59–C78, Ru60–C78 and Ru60–O79 formed"}], "positions_Å": {"the path's end": "Ru51 -1.40 5.43 12.37; Ru55 1.36 5.42 12.49; Ru56 -0.03 7.85 12.35; Ru59 4.08 5.43 12.34; Ru60 2.72 7.84 12.33; Co65 2.89 4.39 14.40; C66 2.35 4.72 16.34; C67 1.71 3.55 15.85; C68 2.72 2.62 15.47; C69 3.99 3.23 15.71; C70 3.75 4.53 16.25; H71 1.84 5.62 16.65; H72 0.64 3.40 15.75; H73 2.56 1.62 15.09; H74 4.95 2.79 15.50; H75 4.51 5.26 16.50; C76 -0.04 6.16 13.77; O77 -0.18 6.40 14.93; C78 2.85 6.14 13.90; O79 2.86 7.27 14.42"}}, {"sort": "scission of one of its C–H bonds", "equation": "CoCp(CO)₂ → C₇H₄CoO₂* + H*, by C–H scission", "reacting_bonds": {"where_the_path's_search_began": "at a C bonded to two C, one Co and one H, over one Ru atom", "bonds_to_break": ["C66–H71"], "pairs_that_the_search_drew_together": ["H71–Ru57", "C66–Ru57"]}, "outcome": "One saddle was found on the path.", "doubts": ["Some of these results are doubtful; see the notes after them."], "values": [{"quantity": "barrier, from the bound molecule to the highest saddle", "eV": {"r²SCAN+rVV10": 0.63, "optB88-vdW": 0.72, "rev-vdW-DF2": 0.62, "RPBE": 0.86}, "agreement": "The slab's 3 methods with dispersion span 0.10 eV, or 16% of r²SCAN+rVV10's value."}, {"quantity": "energy of the highest saddle, from the reactants apart", "eV": {"r²SCAN+rVV10": -3.22, "optB88-vdW": -2.42, "rev-vdW-DF2": -2.72, "RPBE": -0.43}, "agreement": "The slab's 3 methods with dispersion agree on the sign, and span 0.80 eV, or 25% of r²SCAN+rVV10's value. RPBE, without dispersion, has the same sign as r²SCAN+rVV10."}, {"quantity": "reaction energy with all the products on the surface, from the reactants apart", "eV": {"r²SCAN+rVV10": -3.81, "optB88-vdW": -2.95, "rev-vdW-DF2": -3.26, "RPBE": -0.94}, "agreement": "The slab's 3 methods with dispersion agree on the sign, and span 0.86 eV, or 23% of r²SCAN+rVV10's value. RPBE, without dispersion, has the same sign as r²SCAN+rVV10."}], "states": [{"state": "the saddle", "is": "a saddle", "energy_eV": -3.22, "lengths_Å": {"C66–H71": 1.5, "H71–Ru57": 1.66, "C66–Ru57": 2.11}, "imaginary_wavenumber_per_cm": 828, "bonded_neighbours_Å": {"Ru57": "H71 1.66, C66 2.11, 9 Ru at 2.69 to 2.76", "C66": "C70 1.45, C67 1.45, Co65 2.08, Ru57 2.11", "H71": "Ru57 1.66"}, "bader_charges_e": {"Ru57": 0.07, "C66": -0.23, "H71": 0.0, "sum over the atoms from the gas": -1.15}, "work_function_eV": 4.33, "dipole_e_Å": 0.46, "other_bonds_since_the_reactants": "Ru49–C78, Ru49–O79, Ru53–Co65, Ru53–C78, Ru54–Co65, Ru54–C76, Ru54–C78, Ru58–Co65 and 3 more formed"}, {"state": "the path's end", "is": "a minimum", "energy_eV": -3.81, "lengths_Å": {"C66–H71": 2.6, "H71–Ru57": 1.84, "C66–Ru57": 2.08}, "bonded_neighbours_Å": {"Ru57": "H71 1.84, C66 2.08, 9 Ru at 2.67 to 2.74", "C66": "C70 1.45, C67 1.45, Co65 2.07, Ru57 2.08", "H71": "Ru57 1.84, Ru60 1.90, Ru61 1.90"}, "bader_charges_e": {"Ru57": 0.21, "C66": -0.24, "H71": -0.26, "sum over the atoms from the gas": -1.46}, "work_function_eV": 4.42, "dipole_e_Å": 0.41, "other_bonds_since_the_reactants": "Ru49–C78, Ru49–O79, Ru53–Co65, Ru53–C78, Ru54–Co65, Ru54–C76, Ru54–C78, Ru58–Co65 and 5 more formed"}], "notes_on_the_results": {"doubts": ["Another proposed path, which might be lower, came to nothing in DFT. It reacted in another way first."]}}], "other_sorts_that_were_searched": [{"sort": "scission of its Co–C₅H₅ bond", "equation": "CoCp(CO)₂ → Co(CO)₂* + C₅H₅*", "outcome": "The potential ranked it behind those above, so DFT didn't follow it."}], "rates": {"about": "Rates are by transition-state theory, from each named method's energies on r²SCAN+rVV10's structures, with a value for each temperature. The spread is the range of the methods' logarithms. rev-vdW-DF2 and optB88-vdW are close kin, so their agreement shows little. Gases are ideal, with their translation, rigid rotation, symmetry number and spin. Calculated vibrations are r²SCAN+rVV10's harmonic ones, of the whole molecule and of the surface's light atoms that it engages. A small imaginary one counts as real, and any under 50 cm⁻¹ is raised to that. Estimated vibrations come from a rule of ours, which turns a gas's rigid motions into soft vibrations and is fitted to calculated ones, so their prefactors are only typical ones. On 919 calculated states, most of them outside that fit, it misses the free energy's thermal part by 12% on average (about 13-fold in a rate at 280 °C), and by far more with bulky ligands, so it's shifted to match a like calculated state where there is one. Every site is taken to cover 0.2 nm², to match the calculated one, to ignore its neighbours and to trap each molecule that strikes it while it's empty. Desorption follows from that by detailed balance. “At once” marks a constant over kT/h, about 10¹³ s⁻¹, where this theory fails and no spread is given. A reaction's rate is how fast an unreacted site is converted for good, if that were its only reaction. A product can fall back until its by-product leaves, or until a further step uses it up, which is assumed to take a second. Only the time that a site spends unreacted is counted, so a rate can exceed that step's. A reaction with no barrier, whose product lies below the bound molecule, is taken straight from the gas, with no wait as that molecule, so its rate is an upper limit. An H atom that splits off an arriving molecule on a metal is assumed not to return. The rate includes the wait for a molecule, so it can't exceed the collisions, and methods that all reach that limit may still differ on the barrier. Tunnelling, other conformers and a weakly bound molecule's free gliding are left out, so the spread isn't the whole error. These are single steps on an ideal face, and not rates of growth.", "celsius": [150, 250, 350, 450], "gas_pressure_Pa": 10, "log10_collisions_with_a_site_per_second": [4.3, 4.2, 4.2, 4.2], "the_whole_molecule": {"vibrations": "calculated", "entropy_of_adsorption_J_per_mol_K_at_250_C_and_1_bar": -219, "desorption": {"log10_prefactor_per_second_at_250_C": 19.5, "arrhenius_activation_energy_eV_at_250_C": {"r²SCAN+rVV10": 3.83, "rev-vdW-DF2": 3.31, "optB88-vdW": 3.12}, "log10_rate_constant_per_second": {"r²SCAN+rVV10": [-26.2, -17.4, -11.5, -7.3], "rev-vdW-DF2": [-20.0, -12.5, -7.4, -3.7], "optB88-vdW": [-17.7, -10.6, -5.8, -2.4], "spread": [8.5, 6.8, 5.7, 4.9]}}, "log10_share_of_sites_taken_if_it_did_not_react": {"r²SCAN+rVV10": [0.0, 0.0, 0.0, 0.0], "rev-vdW-DF2": [0.0, 0.0, 0.0, 0.0], "optB88-vdW": [0.0, 0.0, 0.0, 0.0], "spread": [0.0, 0.0, 0.0, 0.0]}}, "reactions": [{"equation": "CoCp(CO)₂ → Co(C₅H₅)(CO)* + CO*", "note": "No barrier was found on the path to its product, so its rate is an upper limit.", "vibrations": "calculated", "log10_chance_that_a_colliding_molecule_reacts_before_it_leaves": {"r²SCAN+rVV10": [0.0, 0.0, 0.0, 0.0], "rev-vdW-DF2": [0.0, 0.0, 0.0, 0.0], "optB88-vdW": [0.0, 0.0, 0.0, 0.0], "spread": [0.0, 0.0, 0.0, 0.0]}, "log10_rate_per_site_per_second_if_it_were_the_only_reaction": {"r²SCAN+rVV10": [4.3, 4.2, 4.2, 4.2], "rev-vdW-DF2": [4.3, 4.2, 4.2, 4.2], "optB88-vdW": [4.3, 4.2, 4.2, 4.2], "spread": [0.0, 0.0, 0.0, 0.0]}}, {"equation": "CoCp(CO)₂ → C₇H₄CoO₂* + H*, by C–H scission", "note": "By r²SCAN+rVV10 at 150 °C its H could return within a second, so its rate holds only if that H is carried off.", "vibrations": "calculated and estimated", "over_its_transition_state_from_the_bound_molecule": {"log10_prefactor_per_second_at_250_C": 13.9, "log10_rate_constant_per_second": {"r²SCAN+rVV10": [6.4, 7.8, 8.8, 9.5], "rev-vdW-DF2": [6.6, 8.0, 8.9, 9.6], "optB88-vdW": [5.3, 6.9, 8.1, 8.9], "spread": [1.3, 1.1, 0.8, 0.7]}}, "log10_rate_per_site_per_second_if_it_were_the_only_reaction": {"r²SCAN+rVV10": [4.3, 4.2, 4.2, 4.2], "rev-vdW-DF2": [4.3, 4.2, 4.2, 4.2], "optB88-vdW": [4.2, 4.2, 4.2, 4.2], "spread": [0.1, 0.0, 0.0, 0.0]}}]}, "run_times": ["placing of the adsorbate's starts, by geometry alone: 4 s on 4 vCPUs (Intel Xeon).", "relaxations with a learned potential, and not DFT, 2 runs (79 atoms): 3 to 44 s each on one shared H100.", "anneals by molecular dynamics, and relaxations with a learned potential, and not DFT, 3 runs (79 atoms): 42 to 85 s each on one shared H100.", "search for poses with the learned potential PET-MAD-S 1.6.0 and D3 (79 atoms): 879 s on 16 vCPUs (AMD EPYC).", "r²SCAN+rVV10 relaxation in our DFT code, with the learned potential PET-MAD choosing the steps, 9 runs (64 to 79 atoms): 103 to 1,884 s each on 16 vCPUs (AMD EPYC, Intel Xeon).", "r²SCAN+rVV10 single point in our DFT code, with a search for lower electronic states, 9 runs (64 to 79 atoms): 678 to 1,616 s each on 16 vCPUs (AMD EPYC, Intel Xeon).", "r²SCAN+rVV10 relaxation of a molecule in our DFT code, with the learned potential PET-MAD choosing the steps (15 atoms): 67 s on 8 vCPUs (AMD EPYC).", "r²SCAN+rVV10 single point of a molecule in our DFT code, with a search for lower electronic states (15 atoms): 51 s on 8 vCPUs (AMD EPYC).", "search for the step's paths with the learned potential PET-MAD and D3(BJ), 3 runs (79 atoms): 995 to 3,506 s each on 32 vCPUs (AMD EPYC, Intel Xeon).", "r²SCAN+rVV10 search for saddles and their ends in our DFT code, with the learned potential PET-MAD choosing the steps, 2 runs (79 atoms): 654 to 3,938 s each on 32 vCPUs (AMD EPYC, Intel Xeon).", "rev-vdW-DF2 single point of a molecule in our DFT code, with a search for lower electronic states (15 atoms): 25 s on 8 vCPUs (AMD EPYC).", "optB88-vdW single point of a molecule in our DFT code, with a search for lower electronic states (15 atoms): 26 s on 8 vCPUs (AMD EPYC).", "RPBE single point of a molecule in our DFT code, with a search for lower electronic states (15 atoms): 68 s on 8 vCPUs (Intel Xeon).", "rev-vdW-DF2 single point in our DFT code, with a search for lower electronic states, 3 runs (64 to 79 atoms): 224 to 876 s each on 16 vCPUs (AMD EPYC, Intel Xeon).", "optB88-vdW single point in our DFT code, with a search for lower electronic states, 3 runs (64 to 79 atoms): 247 to 2,614 s each on 16 vCPUs (AMD EPYC, Intel Xeon).", "RPBE single point in our DFT code, with a search for lower electronic states, 3 runs (64 to 79 atoms): 226 to 309 s each on 16 vCPUs (AMD EPYC).", "rev-vdW-DF2 single points on 3 structures in our DFT code, with a search for lower electronic states (79 atoms): 3,166 s on 16 vCPUs (Intel Xeon).", "optB88-vdW single points on 3 structures in our DFT code, with a search for lower electronic states (79 atoms): 952 s on 16 vCPUs (AMD EPYC).", "RPBE single points on 3 structures in our DFT code, with a search for lower electronic states (79 atoms): 1,051 s on 16 vCPUs (AMD EPYC).", "r²SCAN+rVV10 force constants by finite differences in our DFT code, 6 runs (79 atoms): 1,236 to 7,142 s each on 16 vCPUs (AMD EPYC, Intel Xeon).", "r²SCAN+rVV10 force constants by finite differences in our DFT code (15 atoms): 485 s on 8 vCPUs (AMD EPYC)."]}